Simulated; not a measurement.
{"formula": "BaAg(SeO3)2", "space_group": "C2/c", "property": "infrared spectrum", "method": {"name": "r²SCAN, from the harmonic vibrations at Γ and the Born charges, with those charges from Berry phases, and with the electronic permittivity in HSE06", "program": "dft", "known_error": "In our tests of r²SCAN on 200 measured infrared and Raman lines of 41 crystals, half of the frequencies were within 1.6% and nine in ten within 7%, soft ones worst, but no intensity was compared with a measurement; none of those tests was on a magnet."}, "notes": ["In our tests HSE06's electronic permittivity was 5% below the measured one in MnO, and 7 to 25% below PBEsol+U's in four oxides.", "By symmetry, the optical modes are 13Ag + 14Bg, seen in Raman spectra alone; and 15Au + 15Bu, seen in infrared spectra alone.", "Only a few kinds of bond are examined in naming a mode's motion, so it may also stretch others.", "The magnetic order has less symmetry than the atoms, and the modes are averaged over its domains, so any splitting that it causes is left out.", "The lines are at their harmonic, transverse frequencies. Stability away from Γ wasn't calculated. Intensities are areas, averaged over directions and for a mole of the formula as it's written. A relative one has the largest as 100, and is null where symmetry forbids the line. Brackets give the direction of the field that is absorbed. Only the main shares of the kinetic energy are given.", "The remaining notes are on the crystal's structure and ground state.", "r²SCAN can choose the wrong magnetic order, or give one to a crystal that really has none."], "caution": "The crystal's structure or ground state is in some doubt; see the notes after the results.", "structure": {"cell": {"a": 8.033, "b": 5.424, "c": 16.262, "beta": 90.53}, "sites": [["Ag", "4a", 0, 0, 0], ["Ba", "4e", 0, 0.03, 0.25], ["Se", "8f", 0.1253, 0.4959, 0.0993], ["O", "8f", 0.0113, 0.2366, 0.6041], ["O", "8f", 0.034, 0.2834, 0.4097], ["O", "8f", 0.1773, 0.4618, 0.1986]], "relaxed_in": "r²SCAN", "starting_structure": "a calculated one from the Open Quantum Materials Database"}, "values": {"infrared_active_lines": 30, "strongest_line_cm-1": 643, "its_intensity_km_per_mol": 2560, "total_intensity_km_per_mol": 5689, "highest_polar_longitudinal_frequency_cm-1": 847, "lines": [{"frequency_cm-1": 26, "symmetry": "Bg", "relative_intensity": null, "raman_active": true, "kinetic_energy": "Ba 44%, Se 31%, O 25%"}, {"frequency_cm-1": 40, "symmetry": "Ag", "relative_intensity": null, "raman_active": true, "kinetic_energy": "Ba 58%, O 25%, Se 17%"}, {"frequency_cm-1": 43, "symmetry": "Au (∥ b)", "relative_intensity": 0, "raman_active": false, "kinetic_energy": "Ag 49%, Se 32%, O 19%"}, {"frequency_cm-1": 51, "symmetry": "Bu (⊥ b)", "relative_intensity": 0, "raman_active": false, "kinetic_energy": "Se 38%, Ag 37%, O 24%", "motion": "shifts SeO₃ groups"}, {"frequency_cm-1": 56, "symmetry": "Ag", "relative_intensity": null, "raman_active": true, "kinetic_energy": "O 52%, Se 35%"}, {"frequency_cm-1": 66, "symmetry": "Bg", "relative_intensity": null, "raman_active": true, "kinetic_energy": "O 58%, Ba 22%, Se 20%"}, {"frequency_cm-1": 69, "symmetry": "Bu (⊥ b)", "relative_intensity": 0, "raman_active": false, "kinetic_energy": "Ba 53%, Ag 37%"}, {"frequency_cm-1": 70, "symmetry": "Au (∥ b)", "relative_intensity": 2, "raman_active": false, "kinetic_energy": "Ba 46%, Se 23%, O 19%"}, {"frequency_cm-1": 78, "symmetry": "Au (∥ b)", "relative_intensity": 0, "raman_active": false, "kinetic_energy": "Se 34%, Ag 28%, O 21%"}, {"frequency_cm-1": 79, "symmetry": "Bg", "relative_intensity": null, "raman_active": true, "kinetic_energy": "Ba 43%, Se 36%, O 21%"}, {"frequency_cm-1": 92, "symmetry": "Ag", "relative_intensity": null, "raman_active": true, "kinetic_energy": "Se 60%, O 33%", "motion": "shifts SeO₃ groups"}, {"frequency_cm-1": 93, "symmetry": "Bu (⊥ b)", "relative_intensity": 1, "raman_active": false, "kinetic_energy": "O 65%, Ag 17%", "motion": "turns SeO₃ groups"}, {"frequency_cm-1": 96, "symmetry": "Au (∥ b)", "relative_intensity": 0, "raman_active": false, "kinetic_energy": "O 64%, Ag 28%", "motion": "turns SeO₃ groups"}, {"frequency_cm-1": 101, "symmetry": "Bg", "relative_intensity": null, "raman_active": true, "kinetic_energy": "Se 63%, O 33%", "motion": "shifts SeO₃ groups"}, {"frequency_cm-1": 111, "symmetry": "Ag", "relative_intensity": null, "raman_active": true, "kinetic_energy": "O 39%, Se 39%, Ba 22%", "motion": "shifts SeO₃ groups"}, {"frequency_cm-1": 120, "symmetry": "Au (∥ b)", "relative_intensity": 0, "raman_active": false, "kinetic_energy": "Ag 45%, Se 37%, O 17%"}, {"frequency_cm-1": 123, "symmetry": "Bu (⊥ b)", "relative_intensity": 1, "raman_active": false, "kinetic_energy": "Ag 42%, Se 28%, O 17%"}, {"frequency_cm-1": 124, "symmetry": "Bg", "relative_intensity": null, "raman_active": true, "kinetic_energy": "O 47%, Ba 32%, Se 20%"}, {"frequency_cm-1": 131, "symmetry": "Ag", "relative_intensity": null, "raman_active": true, "kinetic_energy": "O 50%, Se 50%", "motion": "shifts SeO₃ groups"}, {"frequency_cm-1": 134, "symmetry": "Bu (⊥ b)", "relative_intensity": 5, "raman_active": false, "kinetic_energy": "Ba 59%, Se 22%"}, {"frequency_cm-1": 146, "symmetry": "Bu (⊥ b)", "relative_intensity": 1, "raman_active": false, "kinetic_energy": "O 43%, Ag 27%, Se 17%"}, {"frequency_cm-1": 152, "symmetry": "Bg", "relative_intensity": null, "raman_active": true, "kinetic_energy": "Ba 49%, Se 26%, O 26%"}, {"frequency_cm-1": 154, "symmetry": "Au (∥ b)", "relative_intensity": 0, "raman_active": false, "kinetic_energy": "O 40%, Ag 32%, Se 25%"}, {"frequency_cm-1": 187, "symmetry": "Au (∥ b)", "relative_intensity": 0, "raman_active": false, "kinetic_energy": "O 50%, Ag 28%, Se 22%"}, {"frequency_cm-1": 190, "symmetry": "Bu (⊥ b)", "relative_intensity": 0, "raman_active": false, "kinetic_energy": "O 49%, Ag 30%, Se 18%"}, {"frequency_cm-1": 215, "symmetry": "Ag", "relative_intensity": null, "raman_active": true, "kinetic_energy": "O 95%", "motion": "turns SeO₃ groups"}, {"frequency_cm-1": 226, "symmetry": "Bg", "relative_intensity": null, "raman_active": true, "kinetic_energy": "O 95%", "motion": "turns SeO₃ groups"}, {"frequency_cm-1": 248, "symmetry": "Bg", "relative_intensity": null, "raman_active": true, "kinetic_energy": "O 75%, Se 18%", "motion": "turns SeO₃ groups"}, {"frequency_cm-1": 253, "symmetry": "Au (∥ b)", "relative_intensity": 14, "raman_active": false, "kinetic_energy": "O 75%, Ag 20%"}, {"frequency_cm-1": 261, "symmetry": "Bu (⊥ b)", "relative_intensity": 0, "raman_active": false, "kinetic_energy": "O 72%, Ag 20%"}, {"frequency_cm-1": 263, "symmetry": "Ag", "relative_intensity": null, "raman_active": true, "kinetic_energy": "O 87%", "motion": "turns SeO₃ groups"}, {"frequency_cm-1": 265, "symmetry": "Bu (⊥ b)", "relative_intensity": 8, "raman_active": false, "kinetic_energy": "O 63%, Ag 23%"}, {"frequency_cm-1": 290, "symmetry": "Au (∥ b)", "relative_intensity": 0, "raman_active": false, "kinetic_energy": "O 68%, Ag 18%"}, {"frequency_cm-1": 337, "symmetry": "Bg", "relative_intensity": null, "raman_active": true, "kinetic_energy": "O 89%", "motion": "bends SeO₃ groups"}, {"frequency_cm-1": 340, "symmetry": "Bu (⊥ b)", "relative_intensity": 1, "raman_active": false, "kinetic_energy": "O 87%", "motion": "bends SeO₃ groups"}, {"frequency_cm-1": 341, "symmetry": "Ag", "relative_intensity": null, "raman_active": true, "kinetic_energy": "O 90%", "motion": "bends SeO₃ groups"}, {"frequency_cm-1": 348, "symmetry": "Au (∥ b)", "relative_intensity": 4, "raman_active": false, "kinetic_energy": "O 89%", "motion": "bends SeO₃ groups"}, {"frequency_cm-1": 396, "symmetry": "Ag", "relative_intensity": null, "raman_active": true, "kinetic_energy": "O 91%", "motion": "bends SeO₃ groups"}, {"frequency_cm-1": 400, "symmetry": "Bg", "relative_intensity": null, "raman_active": true, "kinetic_energy": "O 91%", "motion": "bends SeO₃ groups"}, {"frequency_cm-1": 443, "symmetry": "Au (∥ b)", "relative_intensity": 0, "raman_active": false, "kinetic_energy": "O 85%", "motion": "bends SeO₃ groups"}, {"frequency_cm-1": 446, "symmetry": "Bu (⊥ b)", "relative_intensity": 1, "raman_active": false, "kinetic_energy": "O 85%", "motion": "bends SeO₃ groups"}, {"frequency_cm-1": 490, "symmetry": "Bg", "relative_intensity": null, "raman_active": true, "kinetic_energy": "O 85%, Se 15%", "motion": "bends SeO₃ groups"}, {"frequency_cm-1": 491, "symmetry": "Ag", "relative_intensity": null, "raman_active": true, "kinetic_energy": "O 85%", "motion": "bends SeO₃ groups"}, {"frequency_cm-1": 503, "symmetry": "Bu (⊥ b)", "relative_intensity": 11, "raman_active": false, "kinetic_energy": "O 78%", "motion": "bends SeO₃ groups"}, {"frequency_cm-1": 514, "symmetry": "Au (∥ b)", "relative_intensity": 0, "raman_active": false, "kinetic_energy": "O 79%", "motion": "bends SeO₃ groups"}, {"frequency_cm-1": 642, "symmetry": "Bu (⊥ b)", "relative_intensity": 4, "raman_active": false, "kinetic_energy": "O 83%, Se 17%", "motion": "stretches Se–O antisymmetrically"}, {"frequency_cm-1": 643, "symmetry": "Au (∥ b)", "relative_intensity": 100, "raman_active": false, "kinetic_energy": "O 83%, Se 17%", "motion": "stretches Se–O antisymmetrically"}, {"frequency_cm-1": 645, "symmetry": "Ag", "relative_intensity": null, "raman_active": true, "kinetic_energy": "O 82%, Se 18%", "motion": "stretches Se–O antisymmetrically"}, {"frequency_cm-1": 646, "symmetry": "Bg", "relative_intensity": null, "raman_active": true, "kinetic_energy": "O 82%, Se 18%", "motion": "stretches Se–O antisymmetrically"}, {"frequency_cm-1": 710, "symmetry": "Bu (⊥ b)", "relative_intensity": 50, "raman_active": false, "kinetic_energy": "O 84%, Se 16%", "motion": "stretches Se–O antisymmetrically"}, {"frequency_cm-1": 742, "symmetry": "Bg", "relative_intensity": null, "raman_active": true, "kinetic_energy": "O 86%", "motion": "stretches Se–O"}, {"frequency_cm-1": 744, "symmetry": "Au (∥ b)", "relative_intensity": 2, "raman_active": false, "kinetic_energy": "O 87%", "motion": "stretches Se–O"}, {"frequency_cm-1": 744, "symmetry": "Ag", "relative_intensity": null, "raman_active": true, "kinetic_energy": "O 87%", "motion": "stretches Se–O"}, {"frequency_cm-1": 816, "symmetry": "Bu (⊥ b)", "relative_intensity": 14, "raman_active": false, "kinetic_energy": "O 88%", "motion": "stretches Se–O"}, {"frequency_cm-1": 840, "symmetry": "Au (∥ b)", "relative_intensity": 0, "raman_active": false, "kinetic_energy": "O 85%, Se 15%", "motion": "stretches Se–O"}, {"frequency_cm-1": 842, "symmetry": "Ag", "relative_intensity": null, "raman_active": true, "kinetic_energy": "O 85%, Se 15%", "motion": "stretches Se–O"}, {"frequency_cm-1": 843, "symmetry": "Bg", "relative_intensity": null, "raman_active": true, "kinetic_energy": "O 85%", "motion": "stretches Se–O"}]}, "ground_state": {"method": "r²SCAN", "program": "dft", "energy_above_hull_meV_per_atom": 61, "magnetic_order": "antiferromagnetic"}, "notes_on_the_results": {"notes": ["The Born charges, as means over directions and each element's atoms, are 1.89 for Ag, 2.86 for Ba, 2.85 for Se and −1.74 for O. A line's dipole needn't follow from the mean Born charges, since their principal values run from 0.86 to 2.89 for Ag, from 2.48 to 3.60 for Ba, from 1.15 to 4.24 for Se and from −3.38 to −0.72 for O.", "The remaining notes are on the crystal's structure and ground state.", "Without a U, the gap in r²SCAN of a compound with moments on an open d shell can be several times too narrow."]}, "run_times": {"this_property": ["r²SCAN finite-difference Γ-point phonons with their ground state (40 atoms, 36 k-points, spin-polarised): 83 min on 16 vCPUs (Intel Xeon).", "r²SCAN single point with Berry-phase polarisation, 61 runs (40 atoms, 96 k-points, spin-polarised): 81 s to 7.2 min each on 16 vCPUs, summing to 4.2 h.", "HSE06 single point (40 atoms, 12 k-points, spin-polarised): 2.3 min on 16 vCPUs (Intel Xeon).", "HSE06 DFPT permittivity and Born charges with their ground state (40 atoms, 12 k-points, further k-points of its own for the field's response, spin-polarised): 29 min on 32 vCPUs (Intel Xeon).", "Together these used 105 vCPU-hours."]}}